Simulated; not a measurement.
{"formula": "Rb2S", "space_group": "P6_3/mmc", "property": "spin–orbit splittings at the band edges", "method": {"name": "r²SCAN with spin–orbit coupling", "program": "dft", "known_error": "In our tests on 11 semiconductors with no atom heavier than tellurium, r²SCAN's split-off energies were typically 5% under the measured ones (in Carrier and Wei, arXiv:cond-mat/0403409), while its gaps are usually too narrow, and its spin splittings have had only one test against measurement (Sakano et al., arXiv:1205.3005)."}, "notes": ["The bands, and so the gap, were made self-consistent with spin–orbit coupling, with no atom moved.", "The crystal has an inversion, which with time reversal keeps every level twofold, so no band's spins are split.", "The remaining notes are on the crystal's structure and ground state.", "A real form can lie above another if it is made at high pressure or temperature. DFT can also misrank two forms, as r²SCAN puts rutile above anatase, and hcp Co above bcc.", "The gap in r²SCAN+rVV10 is typically 20 to 30% too narrow, by our tests."], "structure": {"cell": {"a": 5.501, "c": 7.243}, "sites": [["Rb", "2a", 0, 0, 0], ["Rb", "2c", "1/3", "2/3", 0.25], ["S", "2d", "1/3", "2/3", 0.75]], "relaxed_in": "r²SCAN+rVV10", "starting_structure": "a calculated one from the Materials Project"}, "values": {"r²SCAN_gap_without_the_coupling_eV": 2.77, "r²SCAN_gap_with_the_coupling_eV": 2.77, "valence_top_at": "Γ", "conduction_bottom_at": "Γ", "valence_spin_splitting_meV": 0, "valence_spin_splitting_coefficient_α_eV_Å": 0, "conduction_spin_splitting_meV": 0, "conduction_spin_splitting_coefficient_α_eV_Å": 0}, "ground_state": {"method": "r²SCAN+rVV10", "program": "dft", "energy_above_hull_meV_per_atom": 29, "magnetic_order": "none"}, "notes_on_the_results": {"notes": ["Without the coupling, neither edge is a threefold level that lies clear of the other bands, so no split-off energy is given.", "The remaining notes are on the crystal's structure and ground state.", "The crystal lies 29 meV per atom above another structure of this formula, a measured one (COD 9009068) in space group Fm-3m."]}, "run_times": {"this_property": ["r²SCAN single point, 2 runs (6 atoms): 5 s (4×4×4 k-mesh) and 6 s (245 k-points) on 4 vCPUs (AMD EPYC).", "r²SCAN single point with band energies, 2 runs (6 atoms, 4×4×4 k-mesh): 5 s (bands at 3 k-points) and 7 s (bands at 48 k-points) on 4 vCPUs (AMD EPYC).", "r²SCAN+SOC single point with band energies (6 atoms, 4×4×4 k-mesh, with a search for the band edges over many further k-points): 8 s on 16 vCPUs (AMD EPYC).", "Together these used 3.7 vCPU-minutes."]}}